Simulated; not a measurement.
{"formula": "CsNiFeF6", "space_group": "Imma", "property": "relaxed structure and formation energy", "method": {"name": "r²SCAN+U (U = 2.4 eV on Ni and 2.5 eV on Fe)", "program": "dft", "known_error": "On oxides and halides with a U in our tests, it missed measured formation enthalpies by 0.03 eV per atom and volumes by 1% on average. Its competing phases and elements may have used any of our builds. Put on one zero, their energies agreed within 0.13 meV per atom in nine of ten, but about one magnetic run in fifty ended in another state."}, "notes": ["A learned potential took the relaxation's first steps, and DFT finished it. No distortion of lower symmetry was looked for, except any that an order of spins or orbitals brings, so the crystal may be unstable against one.", "The hull is built from a list of measured and predicted phases of these elements, in the same method. Most of those were relaxed by a learned potential and then loosely by DFT, which in a few left the potential's cell as it was.", "The energies of the metals with a U, and of O₂, F₂ and Cl₂, each have a shift that is fitted to measured formation enthalpies.", "In our tests on fluorides of Cr and Co, the method favoured the metal's higher valence by about 0.2 eV per metal atom, which bears on the energy above the hull.", "A label such as F1 counts that element's sites, in the structure's order.", "The formation energy is relative to bcc Cs, Ni's fitted energy, Fe's fitted energy and F₂'s fitted energy.", "Our list of phases has no other structure of this formula, so none was compared.", "The relaxed crystal is itself among the listed phases, one from the Materials Project.", "In our tests on five chlorides and bromides, the gap in r²SCAN with a U was up to 1.5 eV too narrow. We have tested no fluoride, whose gap may be several eV too narrow.", "r²SCAN+U can choose the wrong magnetic order, or give one to a crystal that really has none."], "caution": "Some of these results are doubtful; see the notes after them.", "values": {"formation_energy_eV_per_atom": -2.685, "energy_above_hull_meV_per_atom": 0, "band_gap_eV": 2.4, "gap_is_direct": true, "least_direct_gap_eV": 2.4, "density_g_per_cm3": 4.3, "volume_Å3_per_atom": 15.51, "magnetic_order": "ferrimagnetic", "kind_of_order_is_decided_in_this_method": true, "net_moment_μB_per_formula_unit": 3.0, "dimensions_of_bonding": 3, "is_polar": false, "nearest_neighbours_Å": {"Fe–F": 1.92, "Ni–F": 1.97, "Cs–F": 3.04}, "neighbours": {"Cs": "6 F (1 at 3.04, 4 at 3.19 and 1 at 3.29 Å) [8 more F at 3.65 to 3.75 Å]", "Ni": "6 F (2 at 1.97 and 4 at 2.01 Å) [NiF₆ octahedron]", "Fe": "6 F (4 at 1.92 and 2 at 1.97 Å) [FeF₆ octahedron]", "F1": "2 Ni at 1.97 Å (135° apart) and 1 Cs at 3.04 Å", "F2": "2 Fe at 1.97 Å (139° apart) and 1 Cs at 3.29 Å", "F3": "1 Fe at 1.92 Å, 1 Ni at 2.01 Å (Fe–F–Ni 138°) and 1 Cs at 3.19 Å"}, "shortest_distances_of_other_pairs_Å": {"Ni–Ni": 3.64, "Ni–Fe": 3.67, "Fe–Fe": 3.7}, "lowest_mixture_of_other_formulas": [{"formula": "CsFeF4", "space_group": "P4/nmm", "share_of_atoms": 0.667, "formation_energy_eV_per_atom": -2.847, "structure_is_from": "the Materials Project"}, {"formula": "NiF2", "space_group": "P4_2/mnm", "share_of_atoms": 0.333, "formation_energy_eV_per_atom": -2.309, "structure_is_from": "the Materials Project"}], "energy_above_that_mixture_meV_per_atom": -17}, "structure": {"cell": {"a": 7.283, "b": 7.394, "c": 10.372}, "sites": [["Cs", "4e", 0, 0.25, 0.6159], ["Ni", "4c", 0.25, 0.25, 0.25], ["Fe", "4a", 0, 0, 0], ["F", "4e", 0, 0.25, 0.3226], ["F", "4e", 0, 0.25, 0.9332], ["F", "16j", 0.1892, 0.0539, 0.1226]], "relaxed_in": "r²SCAN+U (U = 2.4 eV on Ni and 2.5 eV on Fe)", "before_relaxation": {"source": "a calculated one from the Materials Project", "space_group": "Imma", "cell": {"a": 7.258, "b": 7.374, "c": 10.333}, "sites": [["Cs", "4e", 0, 0.25, 0.6186], ["Ni", "4c", 0.25, 0.25, 0.25], ["Fe", "4a", 0, 0, 0], ["F", "4e", 0, 0.25, 0.324], ["F", "4e", 0, 0.25, 0.9329], ["F", "16j", 0.1905, 0.0534, 0.1229]]}}, "notes_on_the_results": {"notes": ["Through its 6 F, Ni shares corners with 2 Ni (Ni–F–Ni 135°) and 4 Fe. Through its 6 F, Fe shares corners with 4 Ni and 2 Fe (Fe–F–Fe 139°). That count leaves out Cs.", "A non-collinear magnetic order, of which none was calculated, is likely to be lower.", "Occupations of the d shells' natural orbitals, out of 1 for each spin, with U = 2.5 eV on Fe and 2.4 eV on Ni: Ni, majority 1.00 × 3, 0.99 × 2 and minority 1.00 × 3, 0.11, 0.09; Fe, majority 0.99 × 5 and minority 0.22, 0.18, 0.09, 0.08, 0.07.", "The band gap is direct, at the zone-boundary point k = (0, 0, 1). Both edges of the gap belong to the minority spin. Here k is in the reciprocal axes of the conventional cell."]}, "run_times": {"relaxation_and_ground_state": ["The learned potential PET-OMat, first guess at the structure, which DFT may not use (18 atoms): 6 s on 4 vCPUs (Intel Xeon).", "r²SCAN+U single point, 17 runs: from 7 s (18 atoms, 3×3×3 k-mesh, spin-polarised, light settings) to 4.1 min (36 atoms, 72 k-points, spin-polarised) on 4 vCPUs, summing to 12 min.", "r²SCAN+U single point (18 atoms, 48 k-points, spin-polarised): 6 s on 16 vCPUs (AMD EPYC).", "r²SCAN+U relaxation, 2 runs (18 atoms, 45 k-points, spin-polarised): 21 s (4 steps) and 50 s (5 steps) on 4 vCPUs.", "r²SCAN+U relaxation (36 atoms, 18 k-points, spin-polarised, 5 steps): 27 s on 16 vCPUs (AMD EPYC).", "r²SCAN+U single point with band energies (18 atoms, 144 k-points, bands at 54 k-points, spin-polarised): 16 s on 16 vCPUs (AMD EPYC).", "r²SCAN+U single point with band energies (18 atoms, 144 k-points, bands at 10 k-points, spin-polarised): 59 s on 4 vCPUs (Intel Xeon 6975P-C).", "Together these used 69 vCPU-minutes."]}}